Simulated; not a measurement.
{"formula": "La6Sn2Ge", "space_group": "Amm2", "property": "electric field gradients and quadrupole couplings", "method": {"name": "r²SCAN", "program": "dft", "known_error": "In our tests on 74 crystals, none a known magnet or with a U, 83 quadrupole couplings lay typically 10% from the measured ones, but small ones can be far off, and in four salts with nearly degenerate d orbitals Fe's Mössbauer splittings were mostly 1.6 to 3 times too large."}, "notes": ["The gradients are for atoms at rest. Vzz is the tensor's principal value of largest size. A coupling is the size of eQVzz/h, for the isotope's tabulated quadrupole moment Q (Stone, IAEA, INDC(NDS)-0833, 2021). A site's number counts its element's sites in the structure's order.", "Spin–orbit coupling is left out, which can move the gradients at and beside Sn. In our tests it moved some heavy elements' by next to nothing, and Bi's in Bi₂Se₃ by over half.", "The gradients are those of the magnetic state, whose order, uneven filling of the orbitals or slight distortion can give a site a gradient or an asymmetry that the structure's symmetry forbids. Where it makes a site's atoms differ, the largest is given. An NQR line leaves out the hyperfine field of that order, which would split it."], "caution": "Some of these results are doubtful; see the notes after them.", "structure": {"cell": {"a": 4.533, "b": 14.74, "c": 8.73}, "sites": [["La", "2a", 0, 0, 0], ["La", "2b", 0.5, 0, 0.2628], ["La", "4d", 0, 0.1059, 0.5809], ["La", "4e", 0.5, 0.2012, 0.9235], ["Sn", "4d", 0, 0.1822, 0.2148], ["Ge", "2b", 0.5, 0, 0.7585]], "relaxed_in": "r²SCAN", "starting_structure": "a calculated one from the Alexandria database"}, "values": {"sites": {"La1": {"Vzz_1e21_V_per_m2": 0.39, "asymmetry": 0.17, "Vzz_axis": "along a", "isotope": "139La", "quadrupole_coupling_size_MHz": 1.96, "highest_NQR_line_MHz": 0.42}, "La2": {"Vzz_1e21_V_per_m2": -17.6, "asymmetry": 1.0, "isotope": "139La", "quadrupole_coupling_size_MHz": 87.6, "highest_NQR_line_MHz": 16.8}, "La3": {"Vzz_1e21_V_per_m2": 13.6, "asymmetry": 0.57, "Vzz_axis": "towards a neighbouring Sn", "isotope": "139La", "quadrupole_coupling_size_MHz": 67.7, "highest_NQR_line_MHz": 14.0}, "La4": {"Vzz_1e21_V_per_m2": -7.77, "asymmetry": 0.96, "Vzz_axis": "at 88° to its shortest bond (to Ge)", "isotope": "139La", "quadrupole_coupling_size_MHz": 38.7, "highest_NQR_line_MHz": 7.47}, "Sn": {"Vzz_1e21_V_per_m2": 3.6, "asymmetry": 0.94}, "Ge": {"Vzz_1e21_V_per_m2": 5.99, "asymmetry": 0.18, "isotope": "73Ge", "quadrupole_coupling_size_MHz": 28.4, "highest_NQR_line_MHz": 4.72}}}, "ground_state": {"method": "r²SCAN", "program": "dft", "energy_above_hull_meV_per_atom": 44, "magnetic_order": "ferromagnetic", "kind_of_order_is_decided_in_this_method": false}, "notes_on_the_results": {"notes": ["At La1, a coarser mesh of k-points changes the gradient by 7%.", "At Sn and Ge, a coarser mesh of k-points may change the gradient by up to a quarter, or by 0.04 × 10²¹ V/m² where it is small.", "Where the asymmetry is near 1, Vzz's sign and axis say little.", "The remaining notes are on the crystal's structure and ground state.", "Started from a learned potential's guess instead, DFT relaxes the crystal into another form, with space group P-62m and 33.58 Å³ per atom, which is 44 meV per atom lower.", "The crystal lies 44 meV per atom above another structure of this formula, one from Alexandria in space group P-62m.", "DFT often gives a metal weak moments that the real one lacks, so this one's may not be real."]}, "run_times": {"this_property": ["r²SCAN single point with electric field gradients, 2 runs (9 atoms, spin-polarised): 2.2 min (600 k-points) and 5.0 min (1,440 k-points) on 16 vCPUs (AMD EPYC)."]}}